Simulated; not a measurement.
{"formula": "Ba3P3O10Cl", "space_group": "Pca2_1", "property": "relaxed structure and ground state", "method": {"name": "r²SCAN", "program": "ABINIT 10.8.3", "in_general": "The crystal is relaxed with density functional theory in ABINIT, a plane-wave PAW code, using r²SCAN, a meta-GGA functional, with spin. DFT starts from a learned potential's guess (PET-MAD or PET-OMat) where that lies near the starting structure, and from the starting structure too where the guess goes far. A few collinear magnetic orders are tried wherever a moment survives, and the relaxation keeps the starting symmetry unless such an order lowers it. All this is at 0 K, for perfectly ordered crystals, without zero-point energy, spin–orbit coupling, a Hubbard U or long-range dispersion forces. ABINIT's PAW files are the JTH set, which was made with PBE.", "caveats": ["With this program's PAW files, the formation energies of some oxides, nitrides and fluorides lay 0.04 to 0.07 eV per atom from another program's in tests."]}, "structure": {"cell": {"a": 14.31, "b": 5.626, "c": 14.233}, "sites": [["Ba", "4a", 0.0577, 0.0133, 0], ["Ba", "4a", 0.1842, 0.5027, 0.4265], ["Ba", "4a", 0.2027, 0.998, 0.7126], ["P", "4a", 0.0327, 0.4992, 0.6537], ["P", "4a", 0.083, 0.5134, 0.8602], ["P", "4a", 0.1786, 0.4909, 0.1304], ["O", "4a", 0.0082, 0.515, 0.9356], ["O", "4a", 0.0242, 0.5382, 0.7634], ["O", "4a", 0.0485, 0.2415, 0.6318], ["O", "4a", 0.0683, 0.4114, 0.1244], ["O", "4a", 0.0986, 0.6758, 0.6101], ["O", "4a", 0.1379, 0.2821, 0.8573], ["O", "4a", 0.1462, 0.7312, 0.865], ["O", "4a", 0.1864, 0.7339, 0.0848], ["O", "4a", 0.2091, 0.487, 0.2319], ["O", "4a", 0.2211, 0.2903, 0.0722], ["Cl", "4a", 0.1209, 0.9998, 0.3603]], "relaxed_in": "r²SCAN", "starting_structure": "a measured one from the Crystallography Open Database", "before_relaxation": {"space_group": "Pca2_1", "cell": {"a": 14.277, "b": 5.597, "c": 14.159}, "sites": [["Ba", "4a", 0.0577, 0.0127, 0], ["Ba", "4a", 0.1829, 0.4991, 0.4269], ["Ba", "4a", 0.2027, 0.9973, 0.7132], ["P", "4a", 0.0349, 0.5034, 0.6515], ["P", "4a", 0.0852, 0.5137, 0.8594], ["P", "4a", 0.1774, 0.4913, 0.1316], ["O", "4a", 0.0082, 0.5182, 0.9326], ["O", "4a", 0.0298, 0.5447, 0.7604], ["O", "4a", 0.0508, 0.2467, 0.6299], ["O", "4a", 0.0676, 0.4099, 0.1254], ["O", "4a", 0.098, 0.6797, 0.605], ["O", "4a", 0.1385, 0.2804, 0.8571], ["O", "4a", 0.1481, 0.7301, 0.8671], ["O", "4a", 0.1841, 0.7352, 0.0879], ["O", "4a", 0.208, 0.4827, 0.2329], ["O", "4a", 0.2205, 0.2921, 0.0728], ["Cl", "4a", 0.1205, 0.9963, 0.3612]]}}, "values": {"volume_Å3_per_atom": 16.85, "density_g_per_cm3": 4.06, "formation_energy_eV_per_atom": -2.903, "band_gap_eV": 5.95, "least_direct_gap_eV": 5.95, "magnetic_order": "none"}, "measured": ["Measured at an unlisted temperature: a = 14.277 Å, b = 5.597 Å and c = 14.159 Å (Yu et al., Journal of the American Chemical Society, 2013; COD 4120694). The relaxed volume is 1.3% larger. In the measured cell, the relaxed fractional coordinates put every atom within 0.10 Å of its measured place."], "notes_on_the_results": {"notes": ["Relaxed Ba₃P₃O₁₀Cl: space group Pca2_1, 68 atoms in the primitive cell, 16.85 Å³ per atom, 4.06 g/cm³", "Neighbours: Ba1 has 9 O at 2.71 to 3.24 Å and 1 Cl at 3.24 Å [1 more O at 3.82 Å]. Ba2 has 7 O at 2.75 to 3.19 Å and 2 Cl at 3.09 and 3.12 Å [2 more O at 3.79 to 3.80 Å]. Ba3 has 8 O at 2.76 to 3.15 Å and 1 Cl at 3.28 Å [1 more O at 3.71 Å]. P1, P2 and P3 have 4 O at 1.50 to 1.64 Å. O1, O5, O6, O9 and O10 have 1 P at 1.50 to 1.53 Å and 3 Ba at 2.75 to 3.24 Å. O2 has 2 P at 1.58 and 1.62 Å (142° apart). O3 has 1 P at 1.50 Å and 2 Ba at 2.81 and 2.84 Å. O4 has 2 P at 1.59 and 1.64 Å (141° apart) and 1 Ba at 2.86 Å. O7 has 1 P at 1.52 Å and 3 Ba (1 at 2.76, 1 at 2.80 and 1 at 2.88 Å). O8 has 1 P at 1.52 Å and 3 Ba (1 at 2.71, 1 at 2.83 and 1 at 3.19 Å). Cl has 4 Ba at 3.09 to 3.28 Å. The shortest Ba–P distance is 3.46 Å.", "Formation energy: −2.903 eV per atom, from bcc Ba (space group Im-3m), black P (space group Cmce; measured enthalpies usually start from red P or else from white P, which lies higher), O₂ molecules and Cl₂ molecules.", "Magnetism: no moments survive from a start with parallel spins.", "Band gap (r²SCAN): 5.95 eV, direct, at Γ."]}, "run_times": {"this_calculation": ["The learned potential PET-MAD, first guess at the structure, which DFT may not use (68 atoms): 23 s on 4 vCPUs (Intel Xeon).", "ABINIT, r²SCAN single point, 2 runs (68 atoms): 29 min (4 k-points, spin-polarised, light settings) and 30 min (24 k-points) on 16 vCPUs (AMD EPYC).", "The learned potential PET-OMat, finite-difference Hessian to precondition DFT's relaxation (68 atoms): 26 s on 4 vCPUs (AMD EPYC).", "ABINIT, r²SCAN relaxation (68 atoms, 4 k-points, 5 steps): 84 min on 16 vCPUs (AMD EPYC).", "ABINIT, r²SCAN single point with band energies (68 atoms, 8 k-points, bands at 28 k-points): 40 min on 16 vCPUs (AMD EPYC).", "Together these used 49 vCPU-hours."]}}